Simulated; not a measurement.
{"formula": "Sr2MgBiSb", "space_group": "Cmc2_1", "property": "Seebeck coefficient against doping and temperature", "of": {"carriers": "electrons"}, "method": {"name": "Boltzmann equation at a constant relaxation time, on HSE06's bands with spin–orbit coupling, as our own script fitted them to its levels and r²SCAN's", "program": "The DFT code and BoltzTraP2 26.3.1", "known_error": "In our tests on 16 doped crystals with gaps under 1 eV in r²SCAN, it missed 66 measured coefficients by 20 μV/K in the median, and nine in ten by under 70. Our checks add no k-points between the lines that a note describes, so a value can occasionally be off by several times what they show, above all where many bands cross near an edge, as in a supercell."}, "notes": ["Each mass is that of one parabolic band with as many electrons and the same conductivity or Seebeck coefficient. Those are of the electrons alone, and count the undoped crystal's own among them.", "The values without an axis are for grains of all orientations side by side.", "While one sign of carrier conducts, the coefficient depends on how the relaxation time changes with energy, and not on its length. The second set of values has scattering in proportion to the density of states, which in doped crystals missed measurements by more, nearly always falling short, and sometimes had the wrong sign.", "Doping only moves the Fermi level in the static crystal's bands, which is crude at 10²¹ per cm³. Phonon drag and polarons are left out, and whether the crystal can be so doped or so heated isn't calculated.", "The remaining notes are on the crystal's structure and ground state.", "Without spin–orbit coupling, the gap in r²SCAN+rVV10 of a compound of Pb, Bi or Po can be far wider than the real one, as it is in PbTe and Bi₂Te₃.", "With spin–orbit coupling a gap in r²SCAN+rVV10 is usually too narrow, so it needn't be nearer the real one than the gap without."], "caution": "Some of these results are doubtful; see the notes after them.", "structure": {"cell": {"a": 4.802, "b": 17.878, "c": 8.069}, "sites": [["Sr", "4a", 0, 0.0297, 0], ["Sr", "4a", 0, 0.2056, 0.3367], ["Mg", "4a", 0, 0.4046, 0.1571], ["Bi", "4a", 0, 0.4336, 0.7879], ["Sb", "4a", 0, 0.1708, 0.7431]], "relaxed_in": "r²SCAN+rVV10", "starting_structure": "a calculated one from the Open Quantum Materials Database"}, "values": {"net_doping_per_cm3": [1e+18, 1e+19, 1e+20, 1e+21], "seebeck_coefficient_microvolt_per_K": {"300 K": [-376, -187, -56, null], "600 K": [-467, -272, -108, null], "900 K": [-494, -331, -157, null]}, "seebeck_coefficient_with_scattering_by_density_of_states_microvolt_per_K": {"300 K": [-330, -146, -30, null], "600 K": [-415, -221, -59, null], "900 K": [-450, -268, -88, null]}, "seebeck_coefficient_by_axis_microvolt_per_K": {"a": {"300 K": [-376, -187, -56, null], "600 K": [-467, -272, -109, null], "900 K": [-503, -330, -156, null]}, "b": {"300 K": [-376, -188, -54, null], "600 K": [-464, -269, -96, null], "900 K": [-471, -318, -138, null]}, "c": {"300 K": [-374, -186, -58, null], "600 K": [-469, -276, -117, null], "900 K": [-470, -343, -176, null]}}, "conductivity_over_relaxation_time_1e18_per_ohm_m_s": {"300 K": [0.096, 0.95, 8.6, null], "600 K": [0.09, 0.89, 8.2, null], "900 K": [0.088, 0.82, 7.5, null]}, "conductivity_over_relaxation_time_by_axis_1e18_per_ohm_m_s": {"a": {"300 K": [0.21, 2.1, 19, null], "600 K": [0.2, 2.0, 18, null], "900 K": [0.19, 1.8, 16, null]}, "b": {"300 K": [0.037, 0.37, 3.4, null], "600 K": [0.035, 0.35, 3.1, null], "900 K": [0.034, 0.31, 2.7, null]}, "c": {"300 K": [0.041, 0.4, 3.6, null], "600 K": [0.038, 0.38, 3.6, null], "900 K": [0.04, 0.36, 3.4, null]}}, "undoped_seebeck_coefficient_microvolt_per_K": {"600 K": -231, "900 K": -171}, "undoped_seebeck_coefficient_with_scattering_by_density_of_states_microvolt_per_K": {"600 K": -556, "900 K": -394}, "undoped_seebeck_coefficient_by_axis_microvolt_per_K": {"a": {"600 K": -389, "900 K": -289}, "b": {"600 K": -122, "900 K": -43}, "c": {"600 K": 175, "900 K": 102}}, "undoped_conductivity_over_relaxation_time_1e18_per_ohm_m_s": {"600 K": 0.00084, "900 K": 0.026}, "undoped_conductivity_over_relaxation_time_by_axis_1e18_per_ohm_m_s": {"a": {"600 K": 0.0016, "900 K": 0.051}, "b": {"600 K": 0.00036, "900 K": 0.011}, "c": {"600 K": 0.00054, "900 K": 0.017}}, "undoped_carriers_of_each_sign_per_cm3": {"600 K": 6000000000000000.0, "900 K": 2.1e+17}, "fermi_level_above_the_conduction_band_bottom_eV": {"300 K": [-0.05, 0.02, 0.18, null], "600 K": [-0.15, -0.02, 0.17, null], "900 K": [-0.28, -0.1, 0.13, null]}, "conductivity_mass_in_electron_masses": {"300 K": [0.29, 0.3, 0.33, null], "600 K": [0.31, 0.32, 0.35, null], "900 K": [0.34, 0.34, 0.38, null]}, "seebeck_mass_in_electron_masses": {"300 K": [0.4, 0.4, 0.41, null], "600 K": [0.41, 0.41, 0.43, null], "900 K": [0.43, 0.43, 0.47, null]}, "highest_power_factor_over_relaxation_time_1e10_W_per_m_K2_s": {"300 K": 3.9, "600 K": 12, "900 K": 22}, "doping_at_that_power_factor_per_cm3": {"300 K": 7e+20, "600 K": 8e+20, "900 K": 8e+20}, "seebeck_coefficient_at_that_power_factor_microvolt_per_K": {"300 K": -32, "600 K": -55, "900 K": -78}, "with_a_coefficient_of_at_least_100_microvolt_per_K": {"highest_power_factor_over_relaxation_time_1e10_W_per_m_K2_s": {"300 K": 3.6, "600 K": 9.8, "900 K": 20}, "doping_at_that_power_factor_per_cm3": {"300 K": 2e+19, "600 K": 7e+19, "900 K": 3e+20}, "seebeck_coefficient_at_that_power_factor_microvolt_per_K": {"300 K": -133, "600 K": -133, "900 K": -101}}, "gap_of_these_bands_eV": 0.88}, "ground_state": {"method": "r²SCAN+rVV10", "program": "dft", "energy_above_hull_meV_per_atom": 1, "magnetic_order": "none"}, "notes_on_the_results": {"notes": ["The bands are r²SCAN's, corrected by a fit to HSE06's own levels at 36 k-points. Near the edges the fit misses a point that is left out of it by about 4 meV, on average.", "The bands have a gap of 0.88 eV, against a gap of 0.77 eV in r²SCAN with spin–orbit coupling. HSE06 was made self-consistent on a thin k-mesh, which can widen a narrow gap by about 0.05 eV.", "Within 0.3 eV of their bottom, the conduction bands have minima at the zone-boundary point k = (0, 1, 0) (one valley) and at Γ (one valley, in one spin–orbit branch, 0.29 eV higher). Here k is in the reciprocal axes of the conventional cell. Valleys with a barrier of under 15 meV between them count as one. Where the coupling parts the spins, a valley that is named for a point may lie beside it. Where two bands cross, the interpolation can make the crossing look like a valley.", "The sums count the calculated bands' states within 1.2 eV of the band edges, with BoltzTraP2's limit on the Fermi function's argument (fd._FD_XMAX) set to 60. For the second set, our script finds the mean squared velocity at each energy in bins of 0.005 meV, on up to eight randomly shifted k-meshes.", "BoltzTraP2 interpolated the bands from 494 k-points that symmetry leaves distinct, and misses further points near the edges by about 1 meV. The crystal's lattice planes lie up to 8.9 Å apart, so each k-point near a band edge was put on a line of 16 across the zone, at right angles to those planes. As a check, the sums were repeated with lines of half as many, and with a Fourier series that is smoother from one line to the next, each time with other random shifts. That changes the given tables of Seebeck coefficients and conductivities by 5% or less, with a coefficient's size taken as at least 86 μV/K and at most 500.", "The undoped crystal's own electrons and holes change the coefficient by 10 μV/K or more up to 10¹⁸ per cm³ at 900 K, and the second set's often at heavier doping and lower temperature too. Those values hang on the gap, and on giving electrons and holes the same relaxation time.", "The undoped values hang on the gap, and the coefficient above all on the assumption that electrons and holes have the same relaxation time. At 600 K they hold only for a perfect crystal, since a real one's defects can outnumber so few carriers. At 300 K so few carriers cross the gap that they aren't given.", "A null Seebeck coefficient at one doping is where the Fermi level would lie over 0.5 eV beyond the gap, which wasn't calculated.", "The highest power factor is sought among the dopings of 10¹⁷ to 10²¹ per cm³ that give the coefficient the carriers' own sign, and leave the Fermi level within 0.5 eV of the gap. At 300 and 600 K it is still rising at one of those limits. At 300, 600 and 900 K its coefficient is under 100 μV/K in size, so the carriers' own conduction of heat would leave a poor thermoelectric."]}, "run_times": {"this_property": ["r²SCAN single point, 2 runs (10 atoms): 13 s (36 k-points) and 25 s (144 k-points) on 4 vCPUs (AMD EPYC).", "r²SCAN single point with band energies, 6 runs (10 atoms, 36 k-points): from 14 s (bands at 8 k-points) to 31 s (bands at 48 k-points) on 4 vCPUs (AMD EPYC), summing to 1.9 min.", "r²SCAN+SOC single point with band energies, 8 runs (10 atoms, 36 k-points): from 11 s (bands at 4 k-points) to 48 s (bands at 83 k-points) on 16 vCPUs, summing to 3.7 min.", "Gaussian-process model of a hybrid's correction to the bands, 3 runs: 1 to 2 s each on 4 vCPUs (AMD EPYC), summing to 4 s.", "HSE06+SOC single point with band energies, 2 runs (10 atoms, 12 k-points, light settings): 2.4 min (bands at 12 k-points) and 6.7 min (bands at 18 k-points) on 16 vCPUs.", "r²SCAN+SOC single point with band energies, 3 runs (10 atoms, 36 k-points): from 60 s (bands at 83 k-points) to 86 s (bands at 84 k-points) on 16 vCPUs (Intel Xeon), summing to 3.8 min.", "BoltzTraP2, band interpolation and Boltzmann transport, 3 runs (10 atoms, 16 bands): from 25 s to 51 s (both of those: 494 irreducible k-points) on 4 vCPUs (AMD EPYC), summing to 1.9 min.", "BoltzTraP2, band interpolation and search for valleys (10 atoms, 16 bands, 249 irreducible k-points): 15 s on 4 vCPUs (AMD EPYC).", "Together these used 4.7 vCPU-hours."]}}